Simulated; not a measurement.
{"formula": "Ni3Ga2Al2", "space_group": "R-3m", "property": "orbital make-up of the electronic states", "method": {"name": "r²SCAN, with Löwdin's projections of the states", "program": "our DFT code", "known_error": "In our tests on 61 crystals, our DFT code and VASP agreed within 0.05 eV on a centre and 1 point on a share nine times in ten, but another choice of orbitals often changes a share by 10 to 60% of itself, and typically moves a centre by 0.1 eV, or by 0.3 for an early metal's d and 0.7 for a metal's p."}, "notes": ["Our DFT code projects the states on free atoms' orbitals, made orthogonal by Löwdin's method, and our own script averages over energy, so counts and shares are approximate.", "A shell's centre is the mean energy of the middle 80% of its filled states, over all its element's atoms, and its marks are the means around their 10% and 90% points. Its count includes its share of the bonds, so a formally empty shell has one too.", "Energies are from the Fermi level, and states are counted down to −12 eV, or −17 for Ga 4s, Ga 4p and Al 3p. A shell may have gaps between its marks, so its centre is a mean and needn't be a level. Weight in a distant band can pull a mark far out, and the centre too.", "Densities of states are of both spins, and are converged to about 5%, except beside narrow peaks and in dips. Those at the Fermi level are averaged over about 0.1 eV, so beside a steep edge they take in its tail.", "The rest of the states lies in shells that aren't named, such as most elements' outer s, or in no orbital, as between the atoms. Most metals' empty p shells aren't projected on, so their neighbours' counts and shares take in part of that weight."], "values": {"filled_shells": {"Ni 3d": {"electrons_per_atom": 8.9, "centre_eV": -2.56, "lower_mark_eV": -4.2, "upper_mark_eV": -1.4}, "Ga 4s": {"electrons_per_atom": 1.0, "centre_eV": -7.44, "lower_mark_eV": -10.5, "upper_mark_eV": -3.7}, "Ga 4p": {"electrons_per_atom": 2.3, "centre_eV": -4.26, "lower_mark_eV": -8.7, "upper_mark_eV": -1.1}, "Al 3p": {"electrons_per_atom": 2.3, "centre_eV": -4.66, "lower_mark_eV": -9.0, "upper_mark_eV": -1.2}}, "states_at_the_fermi_level_per_eV_per_atom": 0.39, "mean_states_per_eV_per_atom_in_ranges_from_the_fermi_level": {"−1.5 to 0 eV": 0.42, "−0.3 to 0 eV": 0.32, "0 to 0.3 eV": 0.42, "0 to 1.5 eV": 0.28}, "shares_at_the_fermi_level_percent": {"Ni 3d": 50, "Al 3p": 19, "Ga 4p": 17, "Ga 4s": 5, "the rest": 9}, "states_at_the_fermi_level_per_eV_per_atom_of_its_element": {"Ni 3d": 0.45, "Ga 4s": 0.069, "Ga 4p": 0.23, "Al 3p": 0.26}}, "structure": {"cell": {"a": 4.031, "c": 19.341}, "sites": [["Ni", "3a", 0, 0, 0], ["Ni", "6c", 0, 0, 0.2538], ["Ga", "6c", 0, 0, 0.1292], ["Al", "6c", 0, 0, 0.3793]], "relaxed_in": "r²SCAN", "starting_structure": "a calculated one from the Alexandria database"}, "ground_state": {"method": "r²SCAN", "program": "our DFT code", "energy_above_hull_meV_per_atom": 35, "magnetic_order": "none"}, "notes_on_the_results": {"notes": ["Within 1.5 eV of the Fermi level the density of states, per eV and atom and averaged over about 0.1 eV, is highest (0.80) at −1.30 eV. Within 1.5 eV of the Fermi level it is lowest (0.16) at the upper end of that range."]}, "run_times": {"this_property": ["Our DFT code, r²SCAN single point with density of states (7 atoms, 10×10×10 k-mesh, 19×19×19 k-mesh for the density of states): 18 s on 16 vCPUs (AMD EPYC)."]}}